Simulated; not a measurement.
{"formula": "Cu(HSeO3)2·2H2O", "space_group": "P2_1/c", "property": "band gap", "method": {"name": "HSE06, without phonons or spin–orbit coupling", "program": "dft", "known_error": "In our tests on nine magnetic oxides of copper, HSE06's gap was always wider than the measured one, by 1.4 eV on average."}, "notes": ["Excitations within a partly filled d shell can absorb light far below this gap.", "Coordinates of k are in the reciprocal axes of the conventional cell.", "The remaining notes are on the crystal's structure and ground state.", "r²SCAN+rVV10 can choose the wrong magnetic order, or give one to a crystal that really has none."], "structure": {"cell": {"a": 6.176, "b": 6.095, "c": 9.068, "beta": 91.03}, "sites": [["Cu", "2a", 0, 0, 0], ["H", "4e", 0.2288, 0.0397, 0.4651], ["H", "4e", 0.3533, 0.199, 0.5719], ["H", "4e", 0.4109, 0.2309, 0.8375], ["Se", "4e", 0.2389, 0.7263, 0.2413], ["O", "4e", 0.1045, 0.5399, 0.6996], ["O", "4e", 0.208, 0.7215, 0.4264], ["O", "4e", 0.2753, 0.1917, 0.477], ["O", "4e", 0.5085, 0.668, 0.7488]], "relaxed_in": "r²SCAN+rVV10", "starting_structure": "a calculated one from the Materials Project"}, "values": {"band_gap_eV": 4.05, "gap_type": "indirect, but nearly direct", "valence_top_at": "Γ", "conduction_bottom_at": "zone-boundary point k = (0, 0, 0.5)", "least_direct_gap_eV": 4.07, "least_direct_gap_at": "Γ", "sizes_of_the_largest_moments_within_atomic_spheres_μB": {"Cu": 0.77}}, "ground_state": {"method": "r²SCAN+rVV10", "program": "dft", "energy_above_hull_meV_per_atom": 0, "band_gap_eV": 1.9, "magnetic_order": "antiferromagnetic"}, "run_times": {"this_property": ["HSE06 single point with band energies (34 atoms, 24 k-points, bands at 6 k-points, spin-polarised): 1.9 min on 16 vCPUs (AMD EPYC)."]}}